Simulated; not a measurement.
{"formula": "RbBa2PuO6", "space_group": "P2_1/c", "property": "orbital make-up of the electronic states", "method": {"name": "r²SCAN+U (U = 1 eV on Pu), with Löwdin's projections of the states", "program": "dft", "known_error": "We haven't tested it with a U on an f shell, and without a U another choice of orbitals often changes a share by 10 to 60% of itself, and typically moves a centre by 0.1 eV, or by 0.3 for an early metal's d and 0.7 for a metal's p."}, "notes": ["The DFT code projects the states on free atoms' orbitals, made orthogonal by Löwdin's method, and our own script averages over energy, so counts and shares are approximate.", "A shell's centre is the mean energy of the middle 80% of its filled states, over all its element's atoms, and its marks are the means around their 10% and 90% points. Its count includes its share of the bonds, so a formally empty shell has one too.", "What a shell has below the lowest energy that is counted, as in the 2s bands of N, O and F, is left out, so its count can be short.", "Energies are from the valence-band top, and states are counted down to −12 eV, or −17 for Rb 4p and Ba 5p. A shell may have gaps between its marks, so its centre is a mean and needn't be a level. Weight in a distant band can pull a mark far out, and the centre too.", "The U lowers the filled states of the shell that it acts on and raises the empty ones, so these figures depend on its size.", "In reality the 5f states of Pu are much changed by spin–orbit coupling and by correlation, which are left out, so their figures are only a rough guide.", "The shares of the highest filled and the lowest empty state are means over any states that are degenerate with them. Those within 0.3 eV can differ, since a flatter band nearby can outweigh that state.", "The rest of the states lies in shells that aren't named, such as most elements' outer s, or in no orbital, as between the atoms. Most metals' empty p shells aren't projected on, so their neighbours' counts and shares take in part of that weight.", "The empty d shell of Ba is projected on for the shares, and not for the counts.", "The d shells of Ba and Pu are wide enough to take in part of the neighbours' states, so their weight in the filled states can be too high.", "These states are calculated without spin–orbit coupling, which would split Ba 5p and Rb 4p.", "The remaining notes are on the crystal's structure and ground state.", "With spin–orbit coupling a gap in r²SCAN+U is usually too narrow, so it needn't be nearer the real one than the gap without.", "r²SCAN+U can choose the wrong magnetic order, or give one to a crystal that really has none."], "caution": "The crystal's structure or ground state is in some doubt; see the notes after the results.", "values": {"filled_shells": {"Rb 4p": {"electrons_per_atom": 5.9, "centre_eV": -9.21, "lower_mark_eV": -9.3, "upper_mark_eV": -9.1}, "Ba 5p": {"electrons_per_atom": 5.9, "centre_eV": -10.63, "lower_mark_eV": -10.9, "upper_mark_eV": -9.6}, "Pu 6d": {"electrons_per_atom": 1.7, "centre_eV": -2.82, "lower_mark_eV": -5.0, "upper_mark_eV": -2.5}, "Pu 5f": {"electrons_per_atom": 4.7, "centre_eV": -1.64, "lower_mark_eV": -2.4, "upper_mark_eV": -0.6}, "O 2p": {"electrons_per_atom": 4.8, "centre_eV": -1.65, "lower_mark_eV": -3.0, "upper_mark_eV": -0.3}}, "shares_within_0.3_eV_of_the_valence_band_top_percent": {"O 2p": 85, "Pu 5f": 6, "Ba 5d": 2, "the rest": 7}, "shares_within_0.3_eV_of_the_conduction_band_bottom_percent": {"Pu 5f": 78, "O 2p": 17, "Ba 5d": 3, "the rest": 2}, "shares_of_the_highest_filled_state_percent": {"O 2p": 79, "Pu 5f": 8, "Ba 5d": 2, "the rest": 11}, "shares_of_the_lowest_empty_state_percent": {"Pu 5f": 79, "O 2p": 14, "Ba 5d": 5, "the rest": 2}, "other_spins_edge_below_the_valence_band_top_eV": 0.1, "other_spins_edge_above_the_conduction_band_bottom_eV": 0.21, "top_and_bottom_have_opposite_spins": true}, "structure": {"cell": {"a": 6.255, "b": 6.625, "c": 10.82, "beta": 124.27}, "sites": [["Rb", "2a", 0, 0, 0], ["Ba", "4e", 0.2255, 0.0464, 0.7405], ["Pu", "2d", 0.5, 0, 0.5], ["O", "4e", 0.2018, 0.1612, 0.4637], ["O", "4e", 0.2577, 0.74, 0.91], ["O", "4e", 0.4159, 0.0789, 0.2981]], "relaxed_in": "r²SCAN+U (U = 1 eV on Pu)", "starting_structure": "a calculated one from the Alexandria database"}, "ground_state": {"method": "r²SCAN+U", "program": "dft", "energy_above_hull_meV_per_atom": 0, "magnetic_order": "ferromagnetic", "kind_of_order_is_decided_in_this_method": false}, "notes_on_the_results": {"notes": ["The highest energy at which Rb 4p holds most of the states is −9.06 eV, and the next band begins 5.75 eV above that. The highest energy at which Ba 5p holds most of the states is −10.21 eV, and the next band begins 0.90 eV above that.", "The remaining notes are on the crystal's structure and ground state.", "The ground state's moments on plutonium are the spins alone, without the orbital moments that spin–orbit coupling brings. The real moments on plutonium, and their order, may be quite different, or they may vanish.", "The magnetic order is undecided, since the lowest states are too close to rank with confidence.", "The gap depends on the order: in r²SCAN+U and on the same k-points, another state, with opposed spins and no net moment, has a gap that is 0.06 eV wider.", "The electrons with a U may settle in several states, and this is the lowest that a search found in this cell."]}, "run_times": {"this_property": ["r²SCAN+U single point with density of states, 2 runs (20 atoms, 48 k-points, 567-point k-mesh for the density of states, spin-polarised): 3.1 to 3.6 min each on 16 vCPUs (Intel Xeon).", "Of these, the runs added for the analysis of the shells (methods run: r²SCAN+U) used 50 vCPU-minutes.", "Of these, the runs added for the analysis of the band edges (methods run: r²SCAN+U) used 58 vCPU-minutes.", "A calculation may also rest on runs that weren't added for it."]}}